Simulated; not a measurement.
{"material": "amorphous Ga₂O₃", "defect": "Ca in place of Ga", "method": "These results are calculated by density functional theory, in the hybrid HSE06 unless a key names another functional. The film is modelled by 6 periodic cells, with no surface, which were chosen from 8 for a low energy and a wide gap. First the learned potential PET-MAD-S 1.6 quenched them from the melt at about 50 K/ps, with springs to keep hot anions from pairing. r²SCAN then aged each by keeping whichever of over 100 local disturbances lowered it, and r²SCAN+rVV10 relaxed it to zero stress. Plain r²SCAN then relaxed its atoms once more. Each site is a random Ga atom of a cell. The film only relaxes about the defect, and isn't melted or annealed with it, so an impurity that was there during growth may be bonded otherwise. Our plane-wave PAW DFT code relaxed each charge at fixed volume and spin, first in r²SCAN (500 eV) from distorted starts and from the neighbouring charges' structures, and then in HSE06 (450 eV) from the best of those, at the k-point (¼, ¼, ¼), with Γ too for the band edges. Spin–orbit coupling and zero-point motion are left out. Charged cells have Kumagai and Oba's correction, and vertical levels that of Gake et al., both in our own code, with the film's dielectric constants from perturbation theory in r²SCAN, at Γ in one to three of its cells.", "known_error": "In our tests, mostly on vacancies, H and main-group guests in oxides and nitrides, a site's thermodynamic level in HSE06 moved by 0.05 eV in VASP at the same structures (root mean square), by 0.2 in a cell four times as large, and by 0.2 with 60% more starts, which moved a mean of six sites by 0.1. Most hardly moved, and a few by 1 eV or more. Those starts moved HSE06's vertical levels by 0.4 eV, and formation energies in both HSE06 and r²SCAN by 0.2, apart from two sites in Si₃N₄. Where we compared them, HSE06's gaps of such cells lay from about 1.5 eV under measured ones (SiO₂ and AlN) to about 1 over (Nb₂O₅), so whether a level near an edge is in a real film's gap isn't settled.", "check_against_measurements": "In HSE06, eleven vertical levels in amorphous oxides were 0.9 eV from measured absorption, photoemission and detrapping energies (root mean square), which misses our bar of 0.6, though an absorption also has the attraction that these leave out. The error in a change was 1.2 eV, against 2.1 for predicting none. HSE06's thermodynamic levels in two silicate glasses failed against redox potentials in melts: under 80% of pairs were in order, and changes were worse than predicting none. A melt compensates each charge and these cells don't, and the errors follow the defect's charge, by about 1 eV for each unit.", "definitions": "A level is the Fermi level at which two relaxed charges are equal in energy, whatever barrier lies between them. A vertical level keeps the atoms of its first charge, and has no attraction between electron and hole. Each method's edges are its own highest filled and lowest empty levels of the same cell with nothing added. They can be tail states, and they and the film's own traps can lie on the miscoordinated atoms that a fast quench leaves. U is the level at which a charge gains an electron less that at which it loses one. It is given only at sites where every carrier is on or beside the defect, and the spin on the Ca changes in both steps with no bond between anions made or broken, so its mean needn't be the difference of the mean levels. A carrier counts as spread if under about half of it lies in a sphere of 15 atoms' volume. So small a cell can't hold a shallow, hydrogen-like state. A state with no unpaired electron is spin-restricted. Each method has its own state of each charge, which is the lowest that it found, except that one with a spread carrier has to be 0.7 eV lower to count, and one with a carrier trapped elsewhere 0.5 eV. Charges that weren't tried can be lower, as the film itself can trap further carriers. A bond is any contact within 0.45 Å of the covalent radii's sum that no third atom bridges at over 80°. Formation energies have the Fermi level at the method's own valence edge, and exchange atoms with fcc Ca and α-Ga. They leave out what the glass itself gained, where undoing the defect shows a gain. If the Ca held all the change, its formal valence would be the charge plus 3. An atom's spin or share is that in its Voronoi cell.", "charges_tried": ["0", "−1"], "site": "3 of 6", "place_angstrom": [4.58, 8.32, 5.96], "bonds_of_the_Ga_that_was_there_in_r2scan": "O at 1.82, O at 1.84, O at 1.86, O at 1.86 Å", "the_host_cells_atoms_by_number_of_bonds_in_r2scan": {"Ga": {"4": 22, "5": 18, "6": 2}, "O": {"2": 3, "3": 56, "4": 4}}, "structure_before_relaxing_made_from_the_r2scan_host": {"lattice_angstrom": [[10.806, -0.07, -0.035], [-0.07, 10.583, -0.112], [-0.035, -0.112, 10.745]], "positions_angstrom": {"Ga1": [9.25, 9.66, 7.67], "Ga2": [9.23, 6.94, 7.1], "Ga3": [9.33, 4.71, 9.43], "Ga4": [7.07, 9.95, 10.01], "Ga5": [5.19, 6.93, 9.35], "Ga6": [2.98, 9.05, 2.95], "Ga7": [3.52, 6.32, 3.69], "Ga8": [4.7, 2.98, 5.58], "Ga9": [5.3, 7.41, 1.64], "Ga10": [6.98, 2.64, 0.25], "Ga11": [6.96, 1.22, 7.16], "Ga12": [1.47, 4.55, 2.58], "Ga13": [0.19, 9.32, 2.29], "Ga14": [6.44, 6.15, 4.71], "Ga15": [2.56, 6.43, 0.53], "Ga16": [10.35, 1.29, 6.19], "Ga17": [8.07, 5.56, 0.99], "Ga18": [10.37, 1.89, 3.12], "Ga19": [6.03, 4.12, 8.46], "Ga20": [1.74, 10.31, -0.12], "Ga21": [2.32, 7.9, 8.3], "Ga22": [1.24, 3.4, 8.19], "Ga23": [3.61, 5.46, 6.91], "Ga24": [7.68, 8.98, 5.11], "Ga25": [8.5, 3.92, 6.48], "Ga26": [1.06, 5.81, 5.72], "Ga27": [9.66, 6.29, 3.71], "Ga28": [7.96, 0.65, 2.39], "Ga29": [4.7, 3.48, 2.39], "Ga30": [4.65, 10.1, 8.8], "Ga31": [5.39, 0.29, 4.36], "Ga32": [8.11, 8.37, 2.28], "Ga33": [7.47, 3.68, 3.42], "Ga34": [2.36, 1.11, 4.75], "Ga35": [1.15, 9.05, 5.66], "Ga36": [2.24, 0.47, 7.78], "Ga37": [9.81, 0.41, 0.25], "Ga38": [1.0, 3.13, 0.18], "Ga39": [4.85, 0.37, 1.41], "Ga40": [10.54, 7.56, 10.1], "Ga41": [3.93, 2.06, 10.05], "O42": [7.3, 3.02, 7.6], "O43": [4.03, 2.16, 1.29], "O44": [7.8, 7.31, 4.15], "O45": [8.97, 5.25, 7.72], "O46": [2.43, 10.4, 5.97], "O47": [5.88, 9.41, 5.22], "O48": [7.6, 4.71, 5.08], "O49": [1.52, 7.55, 6.65], "O50": [6.42, -0.01, 8.35], "O51": [4.71, 4.01, 7.12], "O52": [0.65, 1.14, 10.65], "O53": [0.64, 2.98, 2.08], "O54": [6.47, 5.82, 8.82], "O55": [2.88, 5.59, 5.24], "O56": [3.67, 0.01, 10.57], "O57": [6.49, 3.72, 1.75], "O58": [2.41, 3.07, 9.69], "O59": [0.94, 1.73, 7.51], "O60": [1.57, 7.26, 9.98], "O61": [0.52, 1.32, 4.57], "O62": [8.13, 8.39, 6.76], "O63": [10.63, 9.95, 6.46], "O64": [3.3, 4.61, 2.74], "O65": [6.13, 0.89, 2.8], "O66": [9.85, 7.72, 2.46], "O67": [3.65, 0.28, 3.68], "O68": [5.66, 8.67, 9.78], "O69": [8.1, 9.8, 3.56], "O70": [9.49, 6.14, 10.61], "O71": [8.54, 1.73, 0.84], "O72": [4.73, 9.13, 1.98], "O73": [5.32, 6.62, 6.1], "O74": [4.41, 6.54, 0.26], "O75": [7.93, 4.1, 10.45], "O76": [6.15, 0.88, 0.12], "O77": [3.61, 6.48, 8.43], "O78": [10.01, 7.96, 8.4], "O79": [10.68, 3.52, 9.43], "O80": [7.88, 9.71, 0.99], "O81": [1.64, 4.89, 7.27], "O82": [8.57, 0.55, 6.6], "O83": [5.33, 6.34, 3.2], "O84": [2.98, 2.71, 5.21], "O85": [10.66, 9.24, 0.26], "O86": [1.43, 5.0, 0.78], "O87": [1.9, 9.82, 1.63], "O88": [10.09, 0.29, 2.22], "O89": [3.86, 1.15, 8.33], "O90": [1.13, 9.03, 3.87], "O91": [0.55, 5.44, 3.86], "O92": [7.11, 7.12, 1.27], "O93": [5.56, 3.56, 4.05], "O94": [5.72, 1.45, 5.79], "O95": [3.53, 8.1, 4.49], "O96": [8.68, 5.05, 2.66], "O97": [2.68, 7.2, 2.23], "O98": [8.57, 2.17, 3.53], "O99": [9.99, 3.09, 6.06], "O100": [3.92, 8.87, 7.59], "O101": [8.78, 10.36, 9.31], "O102": [1.69, 9.66, 8.81], "O103": [5.48, 3.07, 9.85], "O104": [10.1, 6.5, 5.55], "Ca105": [4.58, 8.32, 5.96]}}, "gap_in_hse06_ev": 3.79, "gap_in_r2scan_ev": 2.62, "levels": [{"charges": "0/−1", "above_valence_edge_in_hse06_ev": 1.52, "below_conduction_edge_in_hse06_ev": 2.27, "above_valence_edge_in_r2scan_ev": 0.73, "notes_on_hse06": ["Here the spin changes on the atoms beside the Ca, and hardly on the Ca itself."]}], "vertical_levels": [{"from_charge": "0", "to_charge": "−1", "above_valence_edge_in_hse06_ev": 2.99, "below_conduction_edge_in_hse06_ev": 0.8}, {"from_charge": "−1", "to_charge": "0", "above_valence_edge_in_hse06_ev": 0.16, "below_conduction_edge_in_hse06_ev": 3.63}], "states_in_hse06": [{"charge": "0", "unpaired_electrons": 1, "carriers": "on or beside the defect", "lowest_of_the_charges_tried_at_fermi_levels": "below 1.52 eV", "formation_energy_in_r2scan_ev": -0.25, "bonds_of_the_added_Ca": "O at 2.17, O at 2.29, O at 2.29, O at 2.34, O at 2.45, O at 2.67 Å", "atoms_with_most_spin": [{"atom": "O95", "spin": 0.88, "from_the_added_atom_angstrom": 2.3, "bonds": "Ga at 1.95, Ga at 2.04, Ca at 2.34 Å"}], "other_minima": [{"uncorrected_energy_over_this_in_hse06_ev": 0.06, "unpaired_electrons": 1, "carriers": "some trapped elsewhere in the film"}], "unpaired_electrons_tried_in_either_method": [1], "starts": {"HSE06": 4, "r²SCAN": 12}, "largest_force_ev_per_angstrom": 0.014, "relaxed_positions_of_atoms_that_moved_over_0.15_angstrom": {"Ga1": [9.19, 9.53, 7.71], "Ga4": [7.09, 9.56, 10.21], "Ga5": [4.99, 6.89, 9.29], "Ga9": [5.48, 7.52, 1.32], "Ga10": [7.01, 2.84, 0.25], "Ga11": [6.81, 1.06, 7.09], "Ga14": [6.52, 6.38, 4.61], "Ga17": [8.25, 5.62, 1.04], "Ga19": [5.9, 3.96, 8.4], "Ga20": [1.56, 10.35, -0.14], "Ga21": [2.32, 7.84, 8.44], "Ga23": [4.14, 5.67, 6.71], "Ga24": [7.81, 9.25, 5.2], "Ga25": [8.34, 3.86, 6.45], "Ga26": [1.2, 5.88, 5.78], "Ga30": [4.62, 10.33, 9.1], "Ga31": [5.41, 0.26, 4.21], "Ga32": [8.22, 8.36, 2.48], "Ga41": [3.78, 2.16, 10.14], "O42": [7.19, 2.86, 7.55], "O43": [4.17, 2.25, 1.3], "O44": [8.0, 7.4, 4.19], "O45": [8.82, 5.22, 7.64], "O47": [6.02, 9.36, 4.85], "O49": [1.79, 7.67, 6.65], "O50": [6.11, -0.34, 7.99], "O52": [0.5, 1.2, 10.59], "O54": [6.19, 5.68, 8.67], "O56": [3.4, 0.24, 10.69], "O68": [6.1, 8.06, 10.25], "O69": [8.41, 9.89, 3.62], "O71": [8.3, 1.64, 0.72], "O72": [4.65, 9.11, 1.84], "O73": [5.48, 6.72, 6.05], "O76": [5.91, 0.39, -0.14], "O77": [3.48, 6.27, 8.29], "O80": [7.93, 9.66, 1.14], "O81": [1.01, 5.0, 7.33], "O82": [8.41, 0.33, 6.49], "O83": [5.36, 6.5, 3.15], "O84": [2.93, 2.66, 4.99], "O90": [1.22, 9.14, 3.94], "O92": [7.27, 7.05, 1.54], "O94": [5.57, 1.34, 5.71], "O96": [8.87, 5.04, 2.67], "O97": [2.56, 7.17, 2.32], "O99": [9.72, 2.91, 5.93], "O100": [4.05, 8.62, 8.65], "O101": [8.59, 10.24, 9.3], "O103": [5.52, 2.9, 9.85], "O104": [10.31, 6.77, 5.52], "Ca105": [4.65, 8.82, 6.44]}}, {"charge": "−1", "unpaired_electrons": 0, "lowest_of_the_charges_tried_at_fermi_levels": "above 1.52 eV", "formation_energy_in_r2scan_ev": 0.48, "correction_included_in_hse06_ev": 0.14, "bonds_of_the_added_Ca": "O at 2.13, O at 2.14, O at 2.23, O at 2.29, O at 2.52 Å", "unpaired_electrons_tried_in_either_method": [0], "starts": {"HSE06": 2, "r²SCAN": 8}, "largest_force_ev_per_angstrom": 0.022, "relaxed_positions_of_atoms_that_moved_over_0.15_angstrom": {"Ga5": [5.01, 7.06, 9.25], "Ga9": [5.36, 7.48, 1.5], "Ga14": [6.5, 6.32, 4.61], "Ga21": [2.27, 7.76, 8.39], "Ga23": [4.08, 5.65, 6.73], "Ga24": [7.84, 9.22, 5.16], "Ga30": [4.67, 10.11, 9.14], "O44": [7.92, 7.39, 4.1], "O45": [8.82, 5.2, 7.68], "O46": [2.51, 10.32, 6.09], "O47": [6.07, 9.44, 4.95], "O50": [6.35, -0.19, 8.31], "O54": [6.29, 5.88, 8.76], "O56": [3.59, 0.05, 10.7], "O68": [5.8, 8.61, 10.07], "O69": [8.39, 9.85, 3.55], "O73": [5.45, 6.67, 6.02], "O77": [3.48, 6.22, 8.34], "O81": [1.0, 4.94, 7.33], "O82": [8.46, 0.36, 6.5], "O90": [1.09, 9.18, 3.92], "O99": [9.77, 2.92, 5.99], "O100": [3.99, 8.58, 8.35], "O104": [10.19, 6.62, 5.51], "Ca105": [4.46, 8.74, 6.17]}}]}